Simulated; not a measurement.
{"formula": "SrAuZn2Al", "space_group": "I4mm", "property": "orbital make-up of the electronic states", "method": {"name": "r²SCAN, with Löwdin's projections of the states", "program": "our DFT code", "known_error": "In our tests on 61 crystals, our DFT code and VASP agreed within 0.05 eV on a centre and 1 point on a share nine times in ten, but another choice of orbitals often changes a share by 10 to 60% of itself, and typically moves a centre by 0.1 eV, or by 0.3 for an early metal's d and 0.7 for a metal's p."}, "notes": ["Our DFT code projects the states on free atoms' orbitals, made orthogonal by Löwdin's method, and our own script averages over energy, so counts and shares are approximate.", "A shell's centre is the mean energy of the middle 80% of its filled states, over all its element's atoms, and its marks are the means around their 10% and 90% points. Its count includes its share of the bonds, so a formally empty shell has one too.", "In our tests against measurement (in arXiv:1505.05245 and arXiv:2007.11150), r²SCAN put the d states of Zn and Cd 1.6 to 3.2 eV too high.", "Energies are from the Fermi level, and states are counted down to −12 eV, or −17 for Zn 3d and Al 3p. A shell may have gaps between its marks, so its centre is a mean and needn't be a level. Weight in a distant band can pull a mark far out, and the centre too.", "Densities of states are of both spins, and are converged to about 5%, except beside narrow peaks and in dips. Those at the Fermi level are averaged over about 0.1 eV, so beside a steep edge they take in its tail.", "The rest of the states lies in shells that aren't named, such as most elements' outer s, or in no orbital, as between the atoms. Most metals' empty p shells aren't projected on, so their neighbours' counts and shares take in part of that weight.", "The empty d shell of Sr is projected on for the shares, and not for the counts.", "The d shell of Sr is wide enough to take in part of the neighbours' states, so its weight at the Fermi level can be too high.", "These states are calculated without spin–orbit coupling, which would split Au 5d."], "structure": {"cell": {"a": 4.472, "c": 10.516}, "sites": [["Sr", "2a", 0, 0, 0], ["Au", "2a", 0, 0, 0.3876], ["Zn", "4b", 0, 0.5, 0.25], ["Al", "2a", 0, 0, 0.6276]], "relaxed_in": "r²SCAN", "starting_structure": "a calculated one from the Open Quantum Materials Database"}, "values": {"filled_shells": {"Au 5d": {"electrons_per_atom": 9.8, "centre_eV": -4.93, "lower_mark_eV": -6.1, "upper_mark_eV": -4.0}, "Zn 3d": {"electrons_per_atom": 10.0, "centre_eV": -7.45, "lower_mark_eV": -7.7, "upper_mark_eV": -7.1}, "Al 3p": {"electrons_per_atom": 3.3, "centre_eV": -2.4, "lower_mark_eV": -6.2, "upper_mark_eV": -0.3}}, "states_at_the_fermi_level_per_eV_per_atom": 0.47, "mean_states_per_eV_per_atom_in_ranges_from_the_fermi_level": {"−1.5 to 0 eV": 0.42, "−0.3 to 0 eV": 0.46, "0 to 0.3 eV": 0.44, "0 to 1.5 eV": 0.37}, "shares_at_the_fermi_level_percent": {"Sr 4d": 34, "Al 3p": 28, "Au 5d": 3, "Zn 3d": 1, "the rest": 34}, "states_at_the_fermi_level_per_eV_per_atom_of_its_element": {"Sr 4d": 0.8, "Au 5d": 0.077, "Zn 3d": 0.01, "Al 3p": 0.67}}, "ground_state": {"method": "r²SCAN", "program": "our DFT code", "energy_above_hull_meV_per_atom": 64, "magnetic_order": "none"}, "notes_on_the_results": {"notes": ["Within 1.5 eV of the Fermi level the density of states, per eV and atom and averaged over about 0.1 eV, is highest (0.49) at −1.10 eV. Within 1.5 eV of the Fermi level it is lowest (0.31) at the lower end of that range."]}, "run_times": {"this_property": ["Our DFT code, r²SCAN single point with density of states, 2 runs (5 atoms, 9×9×9 k-mesh, 16×16×16 k-mesh for the density of states): 58 to 59 s each on 4 vCPUs (AMD EPYC).", "Of these, the runs added for the analysis of the shells (methods run: r²SCAN) used 3.9 vCPU-minutes.", "Of these, the runs added for the analysis of the Fermi level (methods run: r²SCAN) used 3.9 vCPU-minutes.", "A calculation may also rest on runs that weren't added for it."]}}